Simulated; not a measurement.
{"formula": "NaTlIn2I4", "space_group": "P2/m", "property": "Bader charges", "method": {"name": "r²SCAN+rVV10, with Bader's analysis of the density", "program": "our DFT code", "known_error": "In our tests on over 100 crystals, our DFT code's and VASP's mean charges of an element differed by 0.01 e in the median, and by about 0.3 e at most, in perchlorates, where our DFT code's match a calculation with all the electrons."}, "notes": ["Sites are numbered by element in the order of the structure's list, and are given only where an element's atoms differ by 0.05 e or more.", "A Bader charge is not an oxidation state: in a salt it's usually smaller, and in an alloy it also counts how the atoms share the space.", "Our own script averages the atoms' charges, and gives any maximum of the density on a bond between two like atoms of a non-metal or metalloid to those atoms.", "The values leave out spin–orbit coupling.", "The remaining notes are on the crystal's structure and ground state.", "Without spin–orbit coupling, the gap in r²SCAN+rVV10 of a halide of Tl or Pb is typically about 10% too narrow.", "With spin–orbit coupling a gap in r²SCAN+rVV10 is usually too narrow, so it needn't be nearer the real one than the gap without."], "values": {"mean_charges_e": {"Na": 0.87, "Tl": 0.56, "In": 0.64, "I": -0.68}, "charges_of_unlike_sites_e": {"I1": -0.65, "I2": -0.7}, "mean_basin_volumes_Å3": {"Na": 10.9, "Tl": 32.5, "In": 32.4, "I": 51.8}}, "structure": {"cell": {"a": 8.353, "b": 4.768, "c": 8.373, "beta": 108.96}, "sites": [["Na", "1a", 0, 0, 0], ["Tl", "1f", 0, 0.5, 0.5], ["In", "1e", 0.5, 0.5, 0], ["In", "1g", 0.5, 0, 0.5], ["I", "2m", 0.2431, 0, 0.7613], ["I", "2n", 0.2344, 0.5, 0.2323]], "relaxed_in": "r²SCAN+rVV10", "starting_structure": "a calculated one from the Alexandria database"}, "ground_state": {"method": "r²SCAN+rVV10", "program": "our DFT code", "energy_above_hull_meV_per_atom": 51, "magnetic_order": "none"}, "run_times": {"this_property": ["Our DFT code, r²SCAN+rVV10 single point with Bader charges (8 atoms, 120 k-points): 34 s on 4 vCPUs (Intel Xeon)."]}}